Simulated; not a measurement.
{"formula": "Ag2NiO3", "space_group": "P-3m1", "property": "plasma frequency and Fermi velocity", "method": {"name": "r²SCAN+U (U = 2.4 eV on Ni)", "program": "The DFT code and BoltzTraP2 26.3.1", "known_error": "In our tests on 28 metals, its plasma frequencies missed the measured ones by 13% in the median and were mostly too high, most of all in the magnets Fe and FeSn, at 1.7 and 2.6 times the measured."}, "notes": ["BoltzTraP2 interpolated the bands from 846 irreducible k-points. The sums over the Fermi surface are at 300 K, without spin–orbit coupling. The plasma frequency is Drude's, unscreened. All electrons are taken to have one mean free path λ, which isn't calculated. Correlations that make electrons heavier are left out.", "These figures depend on the U, and this method can leave a real Mott insulator metallic.", "These are the figures of the magnetic order that is given, and can change much with that order.", "The remaining notes are on the crystal's structure and ground state.", "A non-collinear magnetic order, of which none was calculated, may be lower.", "r²SCAN+U can choose the wrong magnetic order, or give one to a crystal that really has none."], "caution": "The crystal's structure or ground state is in some doubt; see the notes after the results.", "structure": {"cell": {"a": 3.053, "c": 8.335}, "sites": [["Ag", "2d", "1/3", "2/3", 0.3219], ["Ni", "1a", 0, 0, 0], ["O", "1b", 0, 0, 0.5], ["O", "2d", "1/3", "2/3", 0.8746]], "relaxed_in": "r²SCAN+U (U = 2.4 eV on Ni)", "starting_structure": "a calculated one from the Open Quantum Materials Database"}, "values": {"plasma_frequency_eV": 3.88, "rms_fermi_velocity_1e5_m_per_s": 4.17, "resistivity_times_mean_free_path_1e-16_ohm_m2": 14.2, "lowest_plasma_frequency_eV": 3.78, "highest_plasma_frequency_eV": 4.06, "resistivity_times_mean_free_path_along_best_axis_1e-16_ohm_m2": 13.6, "resistivity_times_mean_free_path_along_worst_axis_1e-16_ohm_m2": 14.6, "spin_polarisation_of_current_percent": 100}, "ground_state": {"method": "r²SCAN+U", "program": "dft", "energy_above_hull_meV_per_atom": 127, "magnetic_order": "ferrimagnetic"}, "notes_on_the_results": {"notes": ["The plasma frequency is 3.78 eV in the ab plane and 4.06 along c, with a root mean square of 3.88.", "The resistivity times λ is 14.6 × 10⁻¹⁶ Ω m² in the ab plane and 13.6 along c, with a harmonic mean of 14.2.", "The mean plasma frequency is 3.88 eV for the spin of the positive moments and 0.01 eV for the spin of the negative moments, which add in squares. In these sums the two spins have 0.37 and 0.00 states per eV and atom. With one relaxation time, the current's spin polarisation is 100%, in favour of the spin of the positive moments.", "The remaining notes are on the crystal's structure and ground state.", "The crystal comes out as a metal with its U, which suits insulators: a U favours moments, and an order of charges or orbitals that would open a gap can be missed."]}, "run_times": {"this_property": ["r²SCAN+U single point with band energies, 5 runs (6 atoms, 1,764 k-points, spin-polarised): from 10 s (bands at 119 k-points) to 21 s (bands at 846 k-points) on 16 vCPUs (AMD EPYC), summing to 75 s.", "BoltzTraP2, band interpolation and Boltzmann transport, 3 runs (6 atoms, 6 bands): from 6 s (119 irreducible k-points) to 8 s (846 irreducible k-points) on 4 vCPUs (AMD EPYC), summing to 20 s.", "Together these used 21 vCPU-minutes."]}}